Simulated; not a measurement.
{"formula": "Sc3HfZn8", "space_group": "P3m1", "property": "a calculation that gave no result", "of": {"calculation": "magnetocrystalline anisotropy", "settings": {"functional": "r2SCAN", "self-consistent": false}}, "method": {"name": "magnetocrystalline anisotropy, for the crystal as relaxed in r²SCAN", "program": "dft"}, "notes": ["The remaining notes are on the crystal's structure and ground state.", "r²SCAN can give a metal moments that are too large, or that the real one lacks, and can choose the wrong order."], "structure": {"cell": {"a": 5.209, "c": 8.387}, "sites": [["Sc", "1a", 0, 0, 0], ["Sc", "1a", 0, 0, 0.3772], ["Sc", "1b", "1/3", "2/3", 0.5067], ["Hf", "1b", "1/3", "2/3", 0.8757], ["Zn", "1c", "2/3", "1/3", 0.438], ["Zn", "1c", "2/3", "1/3", 0.9381], ["Zn", "3d", 0.4954, 0.5046, 0.1876], ["Zn", "3d", 0.8373, 0.1627, 0.6908]], "relaxed_in": "r²SCAN", "starting_structure": "a calculated one from the Alexandria database"}, "ground_state": {"method": "r²SCAN", "program": "dft", "energy_above_hull_meV_per_atom": 29, "magnetic_order": "ferromagnetic"}, "notes_on_the_results": {"notes": ["The anisotropy is not settled, since the spins' response to spin–orbit coupling could not be solved."]}, "run_times": {"this_calculation": ["r²SCAN single point with force-theorem magnetic anisotropy, stopped by an error (12 atoms, 240 k-points, spin-polarised): 51 s on 16 vCPUs (AMD EPYC)."]}}